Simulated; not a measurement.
{"formula": "Cr2MnGeN", "space_group": "Pmm2", "property": "electric field gradients and quadrupole couplings", "method": {"name": "r²SCAN", "program": "dft", "known_error": "In our tests on 74 crystals, none a known magnet or with a U, 83 quadrupole couplings lay typically 10% from the measured ones, but small ones can be far off, and in four salts with nearly degenerate d orbitals Fe's Mössbauer splittings were mostly 1.6 to 3 times too large."}, "notes": ["The gradients are for atoms at rest. Vzz is the tensor's principal value of largest size. A coupling is the size of eQVzz/h, for the isotope's tabulated quadrupole moment Q (Stone, IAEA, INDC(NDS)-0833, 2021). A site's number counts its element's sites in the structure's order.", "The gradients are those of the magnetic state, whose order, uneven filling of the orbitals or slight distortion can give a site a gradient or an asymmetry that the structure's symmetry forbids. Where it makes a site's atoms differ, the largest is given. An NQR line leaves out the hyperfine field of that order, which would split it.", "The remaining notes are on the crystal's structure and ground state.", "r²SCAN can give a metal moments that are too large, or that the real one lacks, and can choose the wrong order.", "r²SCAN's large moments on Cr made several metals' volumes over 5% too large in our tests.", "r²SCAN puts the magnetic metals Cr, Fe and Co too low in energy beside many of their compounds, so this crystal's energy above the hull may be too high."], "caution": "Some of these results are doubtful; see the notes after them.", "structure": {"cell": {"a": 3.95, "b": 4.034, "c": 4.008}, "sites": [["Cr", "1a", 0, 0, 0], ["Cr", "1b", 0, 0.5, 0.4523], ["Mn", "1c", 0.5, 0, 0.5453], ["Ge", "1d", 0.5, 0.5, 0.0036], ["N", "1a", 0, 0, 0.5016]], "relaxed_in": "r²SCAN", "starting_structure": "a calculated one from the Alexandria database"}, "values": {"sites": {"Cr1": {"Vzz_1e21_V_per_m2": -5.65, "asymmetry": 0.15, "isotope": "53Cr", "quadrupole_coupling_size_MHz": 20.5, "highest_NQR_line_MHz": 10.3}, "Cr2": {"Vzz_1e21_V_per_m2": -7.26, "asymmetry": 0.03, "isotope": "53Cr", "quadrupole_coupling_size_MHz": 26.3, "highest_NQR_line_MHz": 13.2}, "Mn": {"Vzz_1e21_V_per_m2": -9.44, "asymmetry": 0.16, "Vzz_axis": "along a (towards a neighbouring N)", "isotope": "55Mn", "quadrupole_coupling_size_MHz": 75.3, "highest_NQR_line_MHz": 22.5}, "Ge": {"Vzz_1e21_V_per_m2": -1.04, "asymmetry": 0.43, "isotope": "73Ge", "quadrupole_coupling_size_MHz": 4.93, "highest_NQR_line_MHz": 0.809}, "N": {"Vzz_1e21_V_per_m2": 0.89, "asymmetry": 0.65, "isotope": "14N", "quadrupole_coupling_size_MHz": 0.44, "highest_NQR_line_MHz": 0.402}}}, "ground_state": {"method": "r²SCAN", "program": "dft", "energy_above_hull_meV_per_atom": 79, "magnetic_order": "antiferromagnetic"}, "notes_on_the_results": {"notes": ["By Löwdin's projections, Mn's d orbitals hold 5.55 electrons, and dxy + dx²−y² − (dxz + dyz)/2 − dz² is 0.00, with z along the axis of Vzz. These counts move charge from anions to cations, so they compare only between sites with like neighbours, and to about 0.03 electron. A positive imbalance makes Vzz more positive, but uneven p orbitals, which aren't counted, often outweigh it.", "At Cr1, Cr2, Ge and N, a coarser mesh of k-points may change the gradient by up to a quarter, or by 0.04 × 10²¹ V/m² where it is small.", "The remaining notes are on the crystal's structure and ground state.", "The crystal's relaxation began in space group P4/mmm with 5 atoms in the primitive cell, and didn't keep that symmetry."]}, "run_times": {"this_property": ["r²SCAN single point with electric field gradients, 2 runs (10 atoms, spin-polarised): 44 s (1,452 k-points) and 82 s (3,150 k-points) on 16 vCPUs (AMD EPYC).", "r²SCAN single point (10 atoms, 700 k-points, spin-polarised): 30 s on 16 vCPUs (AMD EPYC).", "Together these used 42 vCPU-minutes."]}}